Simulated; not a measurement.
{"formula": "La2MgNi16", "space_group": "R3m", "property": "electric field gradients and quadrupole couplings", "method": {"name": "r²SCAN", "program": "our DFT code", "known_error": "In our tests on 74 crystals, none a known magnet or with a U, 83 quadrupole couplings lay typically 10% from the measured ones, but small ones can be far off, and in four salts with nearly degenerate d orbitals Fe's Mössbauer splittings were mostly 1.6 to 3 times too large."}, "notes": ["The gradients are for atoms at rest. Vzz is the tensor's principal value of largest size. A coupling is the size of eQVzz/h, for the isotope's tabulated quadrupole moment Q (Stone, IAEA, INDC(NDS)-0833, 2021). A site's number counts its element's sites in the structure's order.", "The gradients are those of the magnetic state, whose order, uneven filling of the orbitals or slight distortion can give a site a gradient or an asymmetry that the structure's symmetry forbids. Where it makes a site's atoms differ, the largest is given. An NQR line leaves out the hyperfine field of that order, which would split it.", "The remaining notes are on the crystal's structure and ground state.", "r²SCAN can give a metal moments that are too large, or that the real one lacks, and can choose the wrong order."], "caution": "Some of these results are doubtful; see the notes after them.", "structure": {"cell": {"a": 8.389, "c": 12.143}, "sites": [["La", "3a", 0, 0, 0], ["La", "3a", 0, 0, 0.3103], ["Mg", "3a", 0, 0, 0.5682], ["Ni", "3a", 0, 0, 0.7633], ["Ni", "9b", 0.164, 0.836, 0.8348], ["Ni", "9b", 0.1681, 0.8319, 0.1493], ["Ni", "9b", 0.1689, 0.8311, 0.4915], ["Ni", "18c", 0.0405, 0.3741, 0.326]], "relaxed_in": "r²SCAN", "starting_structure": "a calculated one from the Alexandria database"}, "values": {"sites": {"La1": {"Vzz_1e21_V_per_m2": 6.8, "asymmetry": 0.0, "Vzz_axis": "along c (towards a neighbouring Ni)", "isotope": "139La", "quadrupole_coupling_size_MHz": 33.8, "highest_NQR_line_MHz": 7.25}, "La2": {"Vzz_1e21_V_per_m2": 9.99, "asymmetry": 0.0, "Vzz_axis": "along c (towards a neighbouring Mg)", "isotope": "139La", "quadrupole_coupling_size_MHz": 49.8, "highest_NQR_line_MHz": 10.7}, "Mg": {"Vzz_1e21_V_per_m2": 1.13, "asymmetry": 0.0, "isotope": "25Mg", "quadrupole_coupling_size_MHz": 5.45, "highest_NQR_line_MHz": 1.63}, "Ni1": {"Vzz_1e21_V_per_m2": 1.18, "asymmetry": 0.0, "isotope": "61Ni", "quadrupole_coupling_size_MHz": 4.61, "highest_NQR_line_MHz": 2.3}, "Ni2": {"Vzz_1e21_V_per_m2": 1.51, "asymmetry": 0.91, "isotope": "61Ni", "quadrupole_coupling_size_MHz": 5.93, "highest_NQR_line_MHz": 3.35}, "Ni3": {"Vzz_1e21_V_per_m2": -2.05, "asymmetry": 0.74, "isotope": "61Ni", "quadrupole_coupling_size_MHz": 8.01, "highest_NQR_line_MHz": 4.36}, "Ni4": {"Vzz_1e21_V_per_m2": 1.0, "asymmetry": 0.39, "isotope": "61Ni", "quadrupole_coupling_size_MHz": 3.92, "highest_NQR_line_MHz": 2.01}, "Ni5": {"Vzz_1e21_V_per_m2": 1.39, "asymmetry": 0.59, "isotope": "61Ni", "quadrupole_coupling_size_MHz": 5.46, "highest_NQR_line_MHz": 2.88}}}, "ground_state": {"method": "r²SCAN", "program": "our DFT code", "energy_above_hull_meV_per_atom": 30, "magnetic_order": "ferromagnetic"}, "notes_on_the_results": {"notes": ["The gradient at Ni1, Ni2, Ni3, Ni4 and Ni5 is less sure than the known error says. In our repeats of gradients over 0.3 × 10²¹ V/m² that passed our other checks, our DFT code's and VASP's sizes differed by over a quarter at 17 of 48 sites of Ni and 12 of 44 of Ir, against 4% of all others.", "At Mg, Ni1, Ni2, Ni3, Ni4 and Ni5, a coarser mesh of k-points may change the gradient by up to a quarter, or by 0.04 × 10²¹ V/m² where it is small.", "Where the asymmetry is near 1, Vzz's sign and axis say little."]}, "run_times": {"this_property": ["Our DFT code, r²SCAN single point with electric field gradients, 2 runs (19 atoms, spin-polarised): 2.1 min (400 k-points) and 4.7 min (864 k-points) on 16 vCPUs (Intel Xeon)."]}}